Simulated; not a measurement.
{"property": "capture of carriers at a defect's level", "host": "monoclinic HfO₂", "formula": "HfO2", "space_group": "P2_1/c", "defect": "Ca on a site of Hf next to In on a site of Hf", "symbol": "Ca_Hf–In_Hf", "level": "(-1/-2)", "series": ["Capture at the levels of Ca_Hf–In_Hf in monoclinic HfO₂", "Capture at the (-1/-2) level of Ca_Hf in monoclinic HfO₂, alone and with a neighbouring defect", "Capture at the (-1/-2) level of In_Hf in monoclinic HfO₂, alone and with a neighbouring defect"], "method": "Every value is calculated by DFT, and not measured, in our plane-wave PAW DFT code. Each is under its method's name: the screened hybrid HSE06; DD-r²SCAN, which is r²SCAN with a share of 1/ε∞ = 0.22 of unscreened exact exchange; the middle-range hybrid HISS; or plain r²SCAN, whose gap is too narrow. The cell has 144 sites, on r²SCAN's lattice, with one mean-value k-point and smooth cutoffs centred on 510 eV (HSE06 and HISS) and 540 eV (DD-r²SCAN and r²SCAN). Each charge's start came from a search of many sites, shapes and spins in r²SCAN and HSE06, on an earlier build. HSE06 relaxed those starts. To find two states that a downhill path joins, one charge's structure is then given the other charge and relaxed. Each method relaxed both states at those spins, and followed each along the line through the minima, with closed shells kept unpolarised. Lower electronic states were searched for at both minima's structures, and not at the other points. The points take a looser SCF tolerance than the default, which moved a test's energy by under 0.2 meV. Where the carrier leaves its orbital on the defect, the difference of the two curves is extended as a straight line. Levels have Kumagai and Oba's correction (Phys. Rev. B 89, 195205), and count from that method's own band edges. The ions beyond the cell are added, as a second vibration that a point charge displaces, to the relaxation energies, Huang–Rhys factors, light, barriers and cross-sections. Cross-sections follow Alkauskas, Yan and Van de Walle (Phys. Rev. B 90, 075202), on each method's anharmonic curves. All take HSE06's electron–phonon coupling with the bands within 26 meV of the edge, uncorrected for the cell's charge, and a point charge's Sommerfeld factor at HSE06's harmonic mean mass. That analysis is by our own code. There is no spin–orbit coupling, dispersion term, vibrational entropy or narrowing of the gap by vibrations.", "lab_check": {"result": "This kind missed most of the marks that were set before it was compared with measurements. Only its levels passed. The figures are HSE06's, mostly for Si, Ge and GaN, and no gate oxide or silicon nitride was checked.", "levels": "Passed in HSE06 and DD-r²SCAN, and missed in the other two. 55 of 57 were found, and missed by 0.13 eV on average (10% of the gap), and by up to 0.67. DD-r²SCAN's missed by 0.13, HISS's by 0.18 and r²SCAN's by 0.28. Differences within a host missed by 0.14 eV, which is 90% of their mean size, though those over 0.2 eV had the right sign in 93% of pairs. The only three in oxides (Ga₂O₃ and ZnO) were all about 0.4 eV too shallow (34 to 71% of their depth). HSE06's gaps of GaN and AlN are 8% too narrow, and the other hybrids' 5 to 16% too wide. Oxides' gaps may be further off.", "relaxation_energies": "Missed. 20 were too large by 0.17 eV on average (53% of the measured mean), as an offset and not a factor, and the other hybrids' were larger still. In GaN about 0.07 eV of that comes from how the measured ones are defined. Changes within a host were good to 28%, and those over 0.1 eV had the right sign in 96% of pairs. Ten phonon energies were 37% too low, largely as they leave out the ions beyond the cell.", "light": "Missed. All 16 energies were too low, by 0.45 eV on average (17%; DD-r²SCAN's missed by 12% and HISS's by 11%) and by up to 1.3 in ZnO, though changes over 0.2 eV within a host all had the right sign. Ten widths in GaN were within 11% on average, but their order was unreliable.", "cross_sections": "Missed badly. 30 of 44 got a value. The 16 that release under three times their relaxation energy were off by a median factor of 10, and by up to 10⁵. The other 14 were off by a median factor of about 6,000, and by up to 10¹⁰ or more, nearly all too low, as were all 7 at attractive centres.", "barriers": "Missed. The cross-sections' own had a value for only 11, which missed by 0.02 eV on average, or as much as their size. Of the 16 classical barriers on the curves, 8 were under 0.1 eV, and the rest were 0.12 to 2.3 eV. So a high barrier or a small cross-section here doesn't show that the real capture is slow."}, "known_error": "A random sample, of 69 levels of 25 defects, was repeated in HSE06 in a cell about twice as large, at one k-point. In gaps over 2 eV the levels moved by 0.3% of the gap on average, the relaxation energies by 1.5% of their mean and the barriers by 5% of theirs. In narrower gaps those were 1.3%, 7% and 27%, the last mostly in a few cases. Cross-sections typically moved under twofold, but at worst by over 10⁵ (in Ge). By the later, fuller set of those repeats, about one in nine distances between the minima, and one in seven Huang–Rhys factors, moved by 10% or more. Searching 26 crossings in all coordinates changed their barriers by about 20% of their mean, and lowered 5 by over 0.1 eV. In a small cell, VASP's HSE06 repeated 172 sums of the two relaxation energies to 0.3% of their mean in the wider gaps, and to 0.5% in the narrower. In one more it ended in another electronic state, and was 55% higher. A barrier that rests on an extended curve is rough. Searching 61 defects again, with three times the random moves, found a lower state at 7 of their 183 stable charges (4%).", "definitions": "Q is the mass-weighted distance along the straight line from the higher charge's minimum (x = 0) to the lower's (x = 1). A charge's relaxation energy is its energy at the other's structure above its own minimum. Its phonon energy is from the cell's curvature along Q about that minimum, and its Huang–Rhys factor counts the phonons in its relaxation. A barrier on the curves is the least classical energy at which the two states meet, with the carrier at its band's edge. Tunnelling or a crossing off the line can make a real activation energy far lower, and a repulsive centre's field adds to it. Marcus's is (released − λ)²/4λ, for the mean relaxation energy λ, where the two are within twofold. A capture is inverted if it releases more than the final charge's relaxation energy. Light's energies are vertical ones, between the level and that band's edge. They're given where they lie in the gap and both charges keep the carrier on the defect, and don't show that it glows. A width is at half height, for a Gaussian. It takes one vibration along the line for all those in the cell, and so is narrower than they would give wherever soft and stiff ones both take part. A cross-section is for direct capture by many phonons alone, into one final structure, and is the coefficient over √(3kT/m), with the density-of-states mass. It leaves out capture through excited or hydrogen-like states, other vibrations, Auger capture and light, so a real one can be far larger. The carrier is taken to be in its band, though many oxides trap holes by themselves. A host's atom between the sites, with an empty site beside it, has sometimes just swung aside by about 1 Å, with its bonds whole. A small v is a vacancy.", "notes_with_values_in_HSE06_unless_they_name_another_method": ["In this host HSE06 traps a hole with no defect, about 0.11 eV from its band's edge. So a defect binds one only by as much as its level is deeper than that.", "Some of these results are doubtful; see the notes after them."], "band_gap_eV": {"HSE06": 5.72, "DD-r²SCAN": 6.58, "HISS": 6.58, "r²SCAN": 4.59}, "level_above_valence_band_eV": {"HSE06": 2.14, "DD-r²SCAN": 2.3, "HISS": 2.63, "r²SCAN": 1.12}, "distance_between_the_minima_u½Å": {"HSE06": 6.98, "DD-r²SCAN": 7.08, "HISS": 6.82, "r²SCAN": 7.06}, "longest_move_of_an_atom_Å": {"HSE06": 1.13, "DD-r²SCAN": 1.18, "HISS": 1.1, "r²SCAN": 1.16}, "part_of_each_relaxation_energy_from_ions_beyond_the_cell_eV": 0.28, "states": [{"charge": -1, "net_spin_μB": 0, "structure_in_HSE06": "One O lies between the sites, with 1 O at 1.45 Å, 2 Hf at 2.23 to 2.61 Å and 1 Ca at 2.27 Å. One Ca lies on a 7-fold site of Hf, with 7 O at 2.20 to 2.37 Å. One In lies on a 7-fold site of Hf, with 6 O at 2.08 to 2.30 Å. A 3-fold site of O is empty, 1.27 Å from the O, 2.14 Å from the Ca and 2.26 Å from the In.", "relaxation_is_a_rough_one_from_an_extended_curve_in": "HSE06, DD-r²SCAN and r²SCAN", "relaxation_energy_eV": {"HSE06": 3.15, "DD-r²SCAN": 3.3, "HISS": 3.83, "r²SCAN": 2.88}, "phonon_energy_meV": {"HSE06": 70, "DD-r²SCAN": 68, "HISS": 80, "r²SCAN": 61}, "Huang_Rhys_factor": {"HSE06": 44.0, "DD-r²SCAN": 48.0, "HISS": 48.0, "r²SCAN": 46.0}}, {"charge": -2, "net_spin_μB": 1, "structure_in_HSE06": "One Ca lies on a 7-fold site of Hf, with 7 O at 2.20 to 2.38 Å. One In lies on a 7-fold site of Hf, with 7 O at 2.11 to 2.39 Å. Those two atoms are 3.54 Å apart.", "relaxation_energy_eV": {"HSE06": 3.97, "DD-r²SCAN": 4.31, "HISS": 4.42, "r²SCAN": 3.82}, "phonon_energy_meV": {"HSE06": 31, "DD-r²SCAN": 32, "HISS": 32, "r²SCAN": 32}, "Huang_Rhys_factor": {"HSE06": 120.0, "DD-r²SCAN": 130.0, "HISS": 130.0, "r²SCAN": 110.0}}], "electron_capture": {"reaction": "Ca_Hf–In_Hf(-1) + e⁻ → Ca_Hf–In_Hf(-2)", "centre": "repulsive", "energy_released_eV": {"HSE06": 3.58, "DD-r²SCAN": 4.28, "HISS": 3.95, "r²SCAN": 3.47}, "barrier_rests_on_an_extended_curve_in": "HSE06, DD-r²SCAN, HISS and r²SCAN", "barrier_on_the_curves_eV": {"HSE06": 0.04, "DD-r²SCAN": 0.01, "HISS": 0.06, "r²SCAN": 0.02}, "Marcus's_barrier_eV": {"HSE06": 0.0, "DD-r²SCAN": 0.01, "HISS": 0.0, "r²SCAN": 0.0}, "doubts_on_the_cross_section": "In HSE06, HISS and r²SCAN the curves cross close to the minimum at which the coupling was taken, where a coupling that is linear in the move vanishes, so the cross-section may be off tenfold or more, mostly by being too small. The coupling was taken at a minimum beyond the stretch over which the curves follow one orbital, so it may be another orbital's.", "direct_multiphonon_cross_section_at_300_K_cm²": {"HSE06": 2.7e-17, "HISS": 1.9e-17, "r²SCAN": 3.3e-17}, "its_range_among_the_hybrids_in_decades": 0.2, "in_HSE06": {"coupling_eV_per_u½Å": 0.26, "coupling_taken_at": "Ca_Hf–In_Hf(-1)", "Sommerfeld_factor_at_300_K": 0.009, "coefficient_at_300_K_cm³_per_s": 2.5e-10, "cross_section_cm²": {"150 K": 5.9e-18, "450 K": 5.6e-17}, "its_activation_energy_near_300_K_eV": 0.05}}, "hole_capture": {"reaction": "Ca_Hf–In_Hf(-2) + h⁺ → Ca_Hf–In_Hf(-1)", "centre": "attractive", "energy_released_eV": {"HSE06": 2.14, "DD-r²SCAN": 2.3, "HISS": 2.63, "r²SCAN": 1.12}, "barrier_rests_on_an_extended_curve_in": "r²SCAN", "Marcus's_barrier_eV": {"HSE06": 0.14, "DD-r²SCAN": 0.15, "HISS": 0.14, "r²SCAN": 0.37}, "doubts_on_the_cross_section": "The coupling was taken at a minimum beyond the stretch over which the curves follow one orbital, so it may be another orbital's. An attractive centre often captures much faster through its hydrogen-like states.", "direct_multiphonon_cross_section_at_300_K_cm²": {"HSE06": 4.8e-19, "DD-r²SCAN": 4.9e-19, "HISS": 1.6e-20, "r²SCAN": 2.4e-21}, "its_range_among_the_hybrids_in_decades": 1.5, "in_HSE06": {"coupling_eV_per_u½Å": 0.031, "coupling_taken_at": "Ca_Hf–In_Hf(-1)", "Sommerfeld_factor_at_300_K": 30.0, "coefficient_at_300_K_cm³_per_s": 3.2e-12, "cross_section_cm²": {"150 K": "under 1e-24", "450 K": 5.7e-17}, "its_activation_energy_near_300_K_eV": 0.37}}, "agreement_between_methods": {"the_level_lies": {"in the gap's lower half": "HSE06, DD-r²SCAN, HISS and r²SCAN"}, "the_lower_barrier_on_the_curves_is": {"the electron's": "HSE06, DD-r²SCAN, HISS and r²SCAN"}, "the_electron's_capture_is": {"not inverted": "HSE06, DD-r²SCAN, HISS and r²SCAN"}, "the_hole's_capture_is": {"not inverted": "HSE06, DD-r²SCAN, HISS and r²SCAN"}, "range_of_λ_among_the_hybrids_as_percent_of_its_mean": 15}, "atoms_in_HSE06": {"orbital_that_takes_the_carrier": "By Löwdin's projections at x = 0.5 and one k-point, which can make like atoms differ, it has 46% on O1 (mostly p) and 31% on O2 (mostly p), and 3% on the half of the atoms that is furthest from the defect.", "bonds_and_near_distances_that_change_most_Å_from_-1_to_-2": ["O2–O1 1.445 → 2.862", "O1–In1 3.351 → 2.261", "Hf2–O1 2.612 → 3.647", "Hf3–O2 2.166 → 1.993", "Hf2–O2 2.151 → 1.981", "Hf3–O14 2.102 → 2.254"], "columns": "atom | place at x = 0, in Å from the defect's middle | move to x = 1, in Å | moments at x = 0 and 1, in μB | Bader charges likewise", "nearest_atoms": ["Ca1 | -0.69 -1.47 0.68 | -0.03 0.04 0.07 | 0.00 0.01 | 1.58 1.59", "In1 | -0.27 0.89 -1.97 | 0.06 0.00 0.09 | 0.00 0.01 | 2.00 2.04", "O1 | 0.44 0.41 1.27 | 0.15 -0.09 -1.11 | 0.00 0.81 | -0.74 -0.81", "O2 | 0.37 -0.41 2.46 | -0.26 -0.27 0.34 | 0.00 0.01 | -0.77 -1.35", "O3 | 1.52 1.81 -1.42 | 0.10 0.12 -0.14 | 0.00 0.00 | -1.34 -1.34", "O4 | -0.92 2.33 -3.35 | 0.02 -0.02 0.02 | 0.00 0.00 | -1.38 -1.39", "O5 | 0.92 -0.75 -2.53 | 0.02 0.01 -0.03 | 0.00 0.01 | -1.35 -1.34", "Hf1 | 2.30 1.29 0.42 | 0.10 0.03 -0.12 | 0.00 0.01 | 2.75 2.74", "O6 | -1.78 -0.23 -0.95 | -0.10 -0.01 -0.01 | 0.00 0.00 | -1.39 -1.39", "O7 | -1.40 -2.94 -0.80 | 0.01 0.01 0.02 | 0.00 0.00 | -1.40 -1.40", "O8 | 1.27 -2.43 1.04 | -0.02 0.04 -0.02 | 0.00 0.02 | -1.36 -1.35", "O9 | -1.32 2.43 -0.65 | -0.02 -0.01 0.00 | 0.00 0.01 | -1.39 -1.39", "O10 | -1.84 -2.97 1.98 | -0.02 -0.03 0.00 | 0.00 0.00 | -1.40 -1.40", "O11 | -1.40 -0.26 -3.61 | 0.00 -0.01 0.01 | 0.00 0.00 | -1.39 -1.40", "O12 | 1.13 2.88 0.99 | -0.07 -0.18 0.04 | 0.00 0.08 | -1.35 -1.33", "Hf2 | -1.12 0.89 3.31 | 0.03 -0.10 0.04 | 0.00 0.00 | 2.77 2.75", "Hf3 | 1.94 -1.84 2.88 | -0.16 0.08 0.02 | 0.00 0.00 | 2.75 2.75", "O13 | -0.29 0.07 5.11 | -0.09 0.14 0.20 | 0.00 0.00 | -1.37 -1.36", "O14 | 3.51 -2.90 1.97 | -0.03 0.01 -0.02 | 0.00 0.00 | -1.40 -1.41"]}, "curves_in_HSE06": {"columns": "x | Q in u½Å | the cell's energy in eV above its own minimum, of Ca_Hf–In_Hf(-1) | of Ca_Hf–In_Hf(-2). Brackets mark a point that the curve leaves out, as one charge's electrons are changing their state there or before it, and a dash one that wasn't obtained.", "points": ["-0.25 | -1.74 | 2.647 | –", "-0.19 | -1.36 | 1.442 | –", "-0.14 | -0.96 | 0.632 | –", "-0.09 | -0.61 | 0.232 | (4.162)", "0.00 | 0.00 | 0.000 | (3.683)", "0.10 | 0.70 | 0.203 | 2.730", "0.20 | 1.40 | 0.661 | 1.804", "0.30 | 2.10 | 1.207 | 1.177", "0.40 | 2.79 | 1.738 | 0.793", "0.50 | 3.49 | 2.188 | 0.563", "0.60 | 4.19 | 2.463 | 0.423", "0.70 | 4.89 | 2.581 | 0.337", "0.80 | 5.59 | 2.620 | 0.215", "0.90 | 6.29 | (2.635) | 0.055", "1.00 | 6.98 | (2.667) | 0.000", "1.16 | 8.11 | (2.863) | 0.164", "1.30 | 9.10 | (3.317) | 0.647", "1.43 | 9.96 | (4.073) | 1.452", "1.54 | 10.77 | (5.216) | 2.657"]}, "host_crystal": {"primitive_cell_Å": ["5.1136 0.0000 -0.0068", "0.0000 5.1816 0.0000", "-0.8647 0.0000 5.2237"], "supercell_matrix": [[-1, 2, -1], [1, 2, 1], [2, -1, -1]], "nearest_image_Å": 12.4, "means_over_directions_in_r²SCAN": {"optical_permittivity": 4.55, "static_permittivity": 17.6, "mean_longitudinal_optical_phonon_meV": 83}, "masses_of_one_band_and_valley_in_HSE06": {"electron": {"density_of_states": 1.6, "harmonic_mean": 1.3}, "hole": {"density_of_states": 3.1, "harmonic_mean": 2.7}}}, "notes_on_the_results": {"notes_with_values_in_HSE06_unless_they_name_another_method": ["At the other charge's structure Ca_Hf–In_Hf(-1) has a lower electronic state than the one whose values are given: by 1.25 eV in HISS (net spin 0 μB).", "Ca_Hf–In_Hf(-2) is never the lowest charge (a negative U), by at least 0.44 eV: -1 and -3 are equal at 1.69 eV from the valence band's edge.", "In HSE06, DD-r²SCAN, HISS and r²SCAN the carrier changes its orbital on the defect between the minima. The curves keep to one orbital, so barriers beyond that change are less sure.", "In HSE06, DD-r²SCAN, HISS and r²SCAN an atom moves by over 0.6 Å, so one straight vibration describes the change only roughly."]}, "run_times": ["HSE06 relaxation and search for lower electronic states in our DFT code, 3 runs (144 atoms): 33 to 76 s each on one H100.", "HSE06 in our DFT code: both charges' relaxations, the points of both curves, and the searches for lower electronic states (144 atoms): 484 s on one H100.", "HSE06 relaxation of the perfect supercell, and band edges in the primitive cell, in our DFT code (144 atoms): 19 s on one H200.", "HSE06 electron–phonon couplings with the band edges in our DFT code (144 atoms): 71 s on one H100.", "DD-r²SCAN in our DFT code: both charges' relaxations, the points of both curves, and the searches for lower electronic states (144 atoms): 530 s on one H100.", "DD-r²SCAN relaxation of the perfect supercell, and band edges in the primitive cell, in our DFT code (144 atoms): 17 s on one H200.", "HISS in our DFT code: both charges' relaxations, the points of both curves, and the searches for lower electronic states (144 atoms): 472 s on one H100.", "HISS relaxation of the perfect supercell, and band edges in the primitive cell, in our DFT code (144 atoms): 49 s on one H200.", "r²SCAN in our DFT code: both charges' relaxations, the points of both curves, and the searches for lower electronic states (144 atoms): 1,867 s on 32 vCPUs (Intel Xeon 6975P-C).", "r²SCAN relaxation of the perfect supercell, and band edges in the primitive cell, in our DFT code (144 atoms): 20 s on 32 vCPUs (AMD EPYC)."]}